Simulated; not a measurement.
{"material": "amorphous SiO₂/largely crystalline HfO₂ with an oxide layer of 50% Nb and 50% Y", "family": "dipole layers between amorphous silica and largely crystalline hafnia", "design": {"dopant": "Nb", "codopant": "Y", "share": 50}, "added_cations_1e14_per_cm2": {"Nb": 3.63, "Y": 3.63}, "method": "Learned potentials made this structure. NEP89 quenched the two films, and PET-MAD relaxed them, and then, with every mass set to 25 u, melted the middle of the stack at 5000 K, held it at 3200 K for 4.5 ps, cooled it to 1400 K in 9 ps and then to 100 K, and relaxed it. r²SCAN at 500 eV (PAW, Γ point, dipole correction) then relaxed it for up to 12 steps, towards 0.12 eV/Å. Atoms tagged 0 stayed where the potentials put them, and those tagged 2 moved as one body. The undoped stacks' and crystalline oxides' values were calculated beforehand in the DFT code, with the same PAW files. A threshold shift is the vacuum step of a blank, which is the same stack with a layer of HfO₂, less this stack's.", "check_against_measurements": "This method missed its check: for six elements, differences between mean shifts were 0.32 V off, where 0.25 was allowed and predicting no change gives 0.44. That supports a large change's direction, and not its size. The other quantities are unchecked. No measured shift was compared for Nb. Measured with Y alone, in other stacks: −0.14 V for 0.1 nm of its oxide, and −0.22 V for 0.7 nm (Zheng et al., IEEE Transactions on Electron Devices, 2022).", "limits": "There is no silicon channel, gate metal or fixed charge, and the layer was put at the interface by hand. The potentials have no explicit long-range electrostatics. PET-MAD's energies favour large dipoles more than r²SCAN's do, so it probably exaggerates differences between layers. The slab's free faces can set its gap. The melt's height is fixed by an assumed volume for each oxide, which the added thickness mostly repeats.", "note": "This is one small glass. Its step scatters from glass to glass by 0.6 to 1.2 V, depending on the layer, so only the mean of many is a prediction. A state's shares are as the DFT code divides it among the atoms, and another division would give other shares.", "zero_of_the_shifts": "The blank only adds HfO₂ to HfO₂, which should shift nothing, yet its vacuum step lies 0.26 ± 0.05 V from that of the stack with no layer, for an unknown cause. So the zero of these shifts is unsure by about that much, and those from the blank were mostly more negative than the measured ones. This layer's mean shift is negative from the blank and positive from the stack with no layer, so the calculation doesn't show which way it moves a threshold.", "threshold_shift_of_all_cells_V": {"mean": -0.158, "standard_error": 0.061, "cells": 126, "mean_from_the_stack_with_no_layer": 0.104}, "r2SCAN": {"vacuum_step_hafnia_less_silica_eV": -0.956, "slab_gap_eV": 3.601, "highest_filled_state_shares": {"Si": 0.0, "O": 0.95, "Hf": 0.03, "Y": 0.0, "Nb": 0.01}, "lowest_empty_state_shares": {"Si": 0.01, "O": 0.34, "Hf": 0.03, "Y": 0.02, "Nb": 0.61}, "threshold_shift_V": -0.976, "largest_force_left_eV_per_angstrom": 0.169, "dopants": {"Nb": {"effective_coordination_number": 4.29, "oxygen_bond_angstrom": 1.89, "share_of_its_oxygens_on_Si": 0.28, "share_of_its_oxygens_on_Hf": 0.39}, "Y": {"effective_coordination_number": 5.57, "oxygen_bond_angstrom": 2.263, "share_of_its_oxygens_on_Si": 0.33, "share_of_its_oxygens_on_Hf": 0.33}}, "Si_O_Si_bridges": 45, "oxygens_on_one_Si": 7, "O_O_bonds": 0}, "structure_from_the_learned_potentials": {"cell_angstrom": [10.5, 10.5, 30.0], "elements": "Si O O O O Si Si O O O Si O Si O O Si Si O Si Si O O O O O O O Si O O Si O O O O O O O Si O Si Si O O Si O Si O O O O Si O O O O Si O O O Si O O Si O O Si O O Si Si Si O Hf Hf O O O O O O O O Hf O Hf O O O O O Hf O Hf O Hf O O O O O Hf Hf O O Hf Hf O O O O O Hf Hf O O O O Hf Hf O O O O Hf Hf O O O O Hf Hf O O Hf Hf O Hf Hf O O O Hf O O O Y Y O O O O Nb Y Nb O Nb O O O O Y O O O Nb O O", "tags": "000001011011011100101010101100101100001101100101011011011110000110100100221222121111112221212121122121112212111222111122122112111222222112212211111111111111111111111111", "positions_angstrom": [[2.89, 8.423, 6.061], [7.888, 6.806, 6.409], [8.286, 2.009, 7.387], [9.665, 8.575, 5.913], [4.387, 8.602, 5.486], [6.648, 0.81, 14.331], [6.776, 9.222, 8.942], [4.197, 3.376, 10.086], [0.593, 4.15, 13.307], [8.072, 8.752, 8.079], [0.237, 9.831, 12.706], [10.146, 5.119, 10.859], [1.938, 3.24, 7.128], [7.31, 10.37, 9.993], [8.432, 6.424, 13.19], [8.843, 5.825, 10.2], [1.843, 8.073, 8.602], [3.144, 2.26, 6.648], [8.398, 7.768, 12.198], [1.388, 6.0, 6.603], [6.243, 2.057, 10.801], [4.971, 0.527, 5.896], [1.696, 9.071, 12.634], [1.742, 9.541, 5.704], [7.5, 5.298, 10.997], [8.966, 5.626, 8.597], [8.885, 7.396, 10.689], [7.597, 5.0, 12.625], [0.643, 9.047, 8.061], [0.4, 2.81, 6.824], [0.451, 1.28, 10.384], [2.182, 4.626, 6.365], [4.118, 7.901, 11.877], [8.054, 0.886, 15.169], [7.006, 9.18, 5.651], [5.868, 2.868, 6.34], [1.496, 6.551, 8.134], [10.315, 5.756, 6.305], [2.497, 7.973, 11.734], [6.01, 8.124, 9.901], [8.16, 8.385, 6.484], [6.54, 0.562, 11.289], [7.225, 0.538, 12.758], [10.125, 0.452, 6.433], [8.85, 5.644, 6.974], [2.078, 1.533, 10.327], [0.329, 9.528, 6.523], [2.098, 8.178, 10.176], [4.987, 1.571, 8.4], [10.335, 2.489, 11.3], [2.043, 6.521, 12.288], [9.874, 1.693, 7.405], [0.06, 10.456, 11.207], [5.206, 10.14, 11.442], [2.157, 7.042, 5.626], [6.84, 8.234, 12.311], [5.512, 8.538, 11.394], [1.976, 3.988, 11.25], [9.505, 8.736, 12.873], [5.635, 9.435, 7.816], [4.702, 1.822, 6.807], [6.578, 3.609, 8.702], [3.113, 8.473, 7.678], [0.398, 3.965, 11.679], [0.134, 0.432, 13.901], [1.97, 3.516, 8.713], [2.624, 3.071, 10.105], [10.328, 1.296, 8.89], [8.047, 4.34, 6.51], [5.521, 2.666, 9.502], [7.188, 3.207, 7.232], [5.518, 9.542, 6.202], [3.566, 2.061, 22.687], [0.066, 0.59, 24.08], [1.965, 7.242, 19.116], [7.062, 2.06, 22.691], [5.311, 4.548, 24.457], [5.317, 6.989, 24.508], [3.357, 8.873, 18.798], [5.318, 9.797, 24.453], [9.043, 5.726, 20.198], [5.125, 2.896, 16.708], [8.854, 8.577, 20.9], [3.393, 10.313, 20.249], [10.301, 3.04, 18.67], [0.163, 4.44, 20.263], [0.063, 4.588, 22.5], [0.06, 7.312, 22.694], [0.071, 9.84, 22.496], [8.833, 3.287, 20.82], [1.818, 9.795, 24.451], [5.294, 7.746, 19.003], [3.563, 4.589, 22.501], [3.406, 4.682, 20.465], [0.064, 2.063, 22.694], [7.223, 4.627, 20.374], [1.577, 0.576, 20.106], [3.564, 7.31, 22.697], [8.812, 4.548, 24.455], [2.959, 6.598, 17.449], [7.068, 7.308, 22.688], [3.775, 4.942, 16.831], [8.657, 7.408, 19.169], [1.639, 5.873, 20.555], [1.818, 1.736, 24.503], [3.567, 0.59, 24.078], [5.234, 2.351, 18.702], [8.81, 6.992, 24.514], [9.963, 4.86, 15.763], [5.32, 3.714, 20.754], [6.712, 6.332, 19.433], [3.57, 9.834, 22.496], [7.064, 5.842, 24.084], [8.812, 3.178, 22.982], [0.115, 8.245, 18.956], [7.857, 3.541, 15.68], [8.812, 0.6, 20.41], [3.892, 0.874, 18.385], [7.063, 0.592, 24.082], [8.814, 8.428, 22.979], [5.3, 8.823, 20.758], [1.812, 4.544, 24.456], [8.818, 9.801, 24.447], [3.949, 6.494, 19.855], [8.648, 1.909, 18.947], [1.813, 8.426, 22.979], [3.425, 5.23, 14.682], [1.839, 3.377, 20.861], [7.153, 3.362, 18.828], [5.312, 1.741, 24.51], [5.313, 3.18, 22.982], [5.317, 8.426, 22.98], [1.808, 6.987, 24.509], [7.064, 9.838, 22.499], [0.059, 5.84, 24.085], [6.87, 10.257, 20.445], [1.844, 8.644, 20.864], [1.815, 3.178, 22.98], [3.561, 5.84, 24.087], [8.371, 7.394, 17.197], [8.812, 1.741, 24.509], [7.065, 4.586, 22.5], [0.11, 9.783, 20.387], [5.228, 0.941, 20.502], [2.106, 3.868, 16.339], [5.442, 8.584, 17.201], [7.427, 9.656, 16.846], [9.362, 6.949, 15.364], [5.617, 5.386, 16.253], [0.626, 5.382, 18.336], [7.186, 8.879, 19.011], [6.292, 4.898, 13.539], [6.171, 3.834, 15.257], [3.89, 9.982, 16.768], [0.002, 0.137, 16.081], [5.862, 2.215, 14.181], [0.429, 3.966, 17.016], [0.058, 2.144, 16.077], [1.006, 6.852, 14.857], [8.55, 3.757, 12.791], [3.793, 3.916, 18.645], [9.364, 2.518, 14.266], [1.684, 10.064, 16.385], [9.489, 0.365, 17.742], [9.458, 9.142, 15.663], [1.839, 5.585, 13.909], [5.761, 10.259, 15.2], [6.879, 0.879, 18.448]]}, "structure_after_r2SCAN": {"cell_angstrom": [10.5, 10.5, 30.0], "elements": "Si O O O O Si Si O O O Si O Si O O Si Si O Si Si O O O O O O O Si O O Si O O O O O O O Si O Si Si O O Si O Si O O O O Si O O O O Si O O O Si O O Si O O Si O O Si Si Si O Hf Hf O O O O O O O O Hf O Hf O O O O O Hf O Hf O Hf O O O O O Hf Hf O O Hf Hf O O O O O Hf Hf O O O O Hf Hf O O O O Hf Hf O O O O Hf Hf O O Hf Hf O Hf Hf O O O Hf O O O Y Y O O O O Nb Y Nb O Nb O O O O Y O O O Nb O O", "tags": "000001011011011100101010101100101100001101100101011011011110000110100100221222121111112221212121122121112212111222111122122112111222222112212211111111111111111111111111", "positions_angstrom": [[2.89, 8.423, 6.061], [7.888, 6.806, 6.409], [8.286, 2.009, 7.387], [9.665, 8.575, 5.913], [4.387, 8.602, 5.486], [6.743, 0.638, 14.164], [6.776, 9.222, 8.942], [4.169, 3.371, 10.104], [0.683, 3.974, 13.375], [8.072, 8.752, 8.079], [0.373, 9.69, 12.582], [10.249, 5.087, 10.786], [1.938, 3.24, 7.128], [7.328, 10.416, 9.909], [8.563, 6.366, 13.088], [8.955, 5.826, 10.165], [1.843, 8.073, 8.602], [3.144, 2.26, 6.648], [8.478, 7.732, 12.139], [1.388, 6.0, 6.603], [6.254, 2.08, 10.791], [4.971, 0.527, 5.896], [1.784, 8.876, 12.628], [1.742, 9.541, 5.704], [7.606, 5.272, 10.909], [8.966, 5.626, 8.597], [8.961, 7.399, 10.629], [7.816, 4.946, 12.493], [0.643, 9.047, 8.061], [0.4, 2.81, 6.824], [0.507, 1.189, 10.351], [2.182, 4.626, 6.365], [4.213, 7.886, 11.886], [8.117, 0.64, 15.053], [7.006, 9.18, 5.651], [5.868, 2.868, 6.34], [1.496, 6.551, 8.134], [10.315, 5.756, 6.305], [2.596, 7.795, 11.71], [6.056, 8.141, 9.929], [8.16, 8.385, 6.484], [6.636, 0.594, 11.232], [7.501, 0.549, 12.612], [10.125, 0.452, 6.433], [8.85, 5.644, 6.974], [2.114, 1.483, 10.262], [0.329, 9.528, 6.523], [2.163, 8.097, 10.17], [4.987, 1.571, 8.4], [10.342, 2.296, 11.355], [2.254, 6.315, 12.228], [9.874, 1.693, 7.405], [0.203, 10.28, 11.076], [5.343, 10.15, 11.527], [2.157, 7.042, 5.626], [6.94, 8.202, 12.318], [5.596, 8.543, 11.434], [1.86, 3.858, 11.302], [9.621, 8.638, 12.822], [5.635, 9.435, 7.816], [4.702, 1.822, 6.807], [6.578, 3.609, 8.702], [3.113, 8.473, 7.678], [0.208, 3.864, 11.774], [0.277, 0.317, 13.731], [1.97, 3.516, 8.713], [2.582, 3.061, 10.126], [10.328, 1.296, 8.89], [8.047, 4.34, 6.51], [5.499, 2.683, 9.501], [7.188, 3.207, 7.232], [5.518, 9.542, 6.202], [3.707, 1.74, 22.314], [0.206, 0.269, 23.707], [2.123, 6.941, 18.813], [7.202, 1.739, 22.319], [5.451, 4.227, 24.084], [5.457, 6.668, 24.135], [3.511, 8.56, 18.429], [5.458, 9.476, 24.08], [9.179, 5.426, 19.822], [5.234, 2.637, 16.422], [8.996, 8.271, 20.512], [3.563, 9.979, 19.896], [10.402, 2.869, 18.319], [0.323, 4.187, 19.939], [0.203, 4.267, 22.127], [0.201, 6.991, 22.322], [0.212, 9.518, 22.123], [8.972, 2.991, 20.463], [1.959, 9.473, 24.078], [5.404, 7.398, 18.611], [3.704, 4.268, 22.128], [3.54, 4.37, 20.117], [0.204, 1.742, 22.321], [7.362, 4.348, 20.006], [1.76, 0.273, 19.759], [3.705, 6.988, 22.324], [8.952, 4.227, 24.083], [3.279, 6.272, 17.225], [7.209, 6.986, 22.316], [3.928, 4.575, 16.55], [8.794, 7.119, 18.806], [1.801, 5.589, 20.273], [1.959, 1.415, 24.13], [3.707, 0.269, 23.705], [5.39, 2.044, 18.415], [8.95, 6.671, 24.142], [9.825, 4.819, 15.742], [5.458, 3.392, 20.366], [6.87, 6.031, 19.049], [3.711, 9.513, 22.124], [7.205, 5.521, 23.711], [8.953, 2.857, 22.609], [0.273, 7.943, 18.592], [7.984, 3.249, 15.326], [8.947, 0.311, 20.152], [4.117, 0.527, 18.033], [7.204, 0.271, 23.71], [8.954, 8.107, 22.607], [5.434, 8.507, 20.376], [1.952, 4.223, 24.083], [8.958, 9.48, 24.075], [4.122, 6.18, 19.599], [8.815, 1.657, 18.714], [1.954, 8.104, 22.607], [3.87, 4.798, 14.356], [1.96, 3.076, 20.499], [7.296, 3.077, 18.48], [5.452, 1.42, 24.137], [5.454, 2.859, 22.609], [5.458, 8.105, 22.608], [1.948, 6.666, 24.136], [7.205, 9.517, 22.126], [0.2, 5.519, 23.712], [7.02, 9.935, 20.085], [1.99, 8.342, 20.491], [1.955, 2.857, 22.607], [3.702, 5.519, 23.714], [8.555, 7.224, 16.821], [8.952, 1.42, 24.136], [7.206, 4.264, 22.128], [0.252, 9.52, 19.982], [5.388, 0.638, 20.176], [2.097, 3.936, 15.784], [5.6, 8.252, 16.812], [7.538, 9.333, 16.535], [9.756, 6.883, 15.094], [5.807, 5.116, 16.134], [0.866, 5.167, 18.038], [7.307, 8.561, 18.646], [6.512, 4.669, 13.322], [6.295, 3.642, 15.025], [4.067, 9.668, 16.387], [0.212, 0.007, 15.94], [5.93, 2.007, 13.95], [0.467, 3.832, 16.681], [0.114, 2.007, 15.774], [1.42, 6.488, 14.793], [8.956, 3.82, 12.556], [3.836, 3.52, 18.318], [9.403, 2.151, 13.94], [1.889, 9.904, 16.084], [9.876, 0.14, 17.673], [9.701, 9.036, 15.474], [2.177, 5.193, 13.79], [5.855, 10.004, 14.883], [7.092, 0.586, 18.15]]}, "run_times": ["melt and quench of 2 cells with the learned potential PET-MAD, 64 runs (168 atoms): 2,430 to 6,181 s each on 4 vCPUs (AMD EPYC, Intel Xeon).", "r²SCAN relaxation, 128 runs (168 atoms): 105 to 1,023 s each on 16 vCPUs (AMD EPYC, Intel Xeon).", "HSE06 single point, 4 runs (168 atoms): 433 to 1,474 s each on 16 vCPUs (AMD EPYC, Intel Xeon)."]}